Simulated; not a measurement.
{"formula": "Li4(BH4)(NH2)3", "space_group": "I2_13", "property": "second-order optical susceptibility", "method": {"name": "r²SCAN perturbation theory to third order, for the electrons at low frequency with the ions held", "program": "The DFT code, with our own scripts for the figures over directions", "known_error": "In our tests on 17 crystals with gaps over 1.5 eV in r²SCAN, a main entry was typically 15% from the one measured with infrared light and at worst 3 times it, in NaNO₂, and small entries were far rougher."}, "notes": ["The response has local fields but no excitons, and keeps r²SCAN's own gap, which is about 4.3 eV on its k-mesh, though a mesh can miss the band edges.", "d is half of χ⁽²⁾, in Voigt's notation with x, y and z along a, b and c. Symmetry, and Kleinman's at low frequency, gives the entries that aren't listed, and all change sign in the inverted crystal.", "A powder's d is Kurtz and Perry's root mean square over orientations, which ignores phase matching. The largest d is a size, without its sign.", "Miller's ratio is the powder's d over the cube of the mean linear susceptibility.", "The groups that contain hydrogen are held in one orientation here. In a real crystal such groups often turn or are disordered, which can average their share of the effect away.", "A direction in square brackets is a lattice vector's.", "The remaining notes are on the crystal's structure and ground state.", "The gap in r²SCAN is typically 20 to 30% too narrow, by our tests."], "caution": "The crystal's structure or ground state is in some doubt; see the notes after the results.", "structure": {"cell": {"a": 10.472}, "sites": [["Li", "8a", 0.267, 0.267, 0.267], ["Li", "12b", 0.7304, 0, 0.25], ["Li", "12b", 0.9676, 0, 0.25], ["B", "8a", 0.1385, 0.1385, 0.1385], ["N", "24c", 0.1104, 0.3675, 0.8475], ["H", "8a", 0.0713, 0.0713, 0.0713], ["H", "24c", 0.0547, 0.4468, 0.8568], ["H", "24c", 0.0721, 0.3346, 0.3689], ["H", "24c", 0.1056, 0.1324, 0.2501]], "relaxed_in": "r²SCAN", "starting_structure": "a measured one from the Crystallography Open Database"}, "values": {"powder_d_pm_per_V": 0.02, "largest_d_with_pump_and_harmonic_polarised_alike_pm_per_V": 0.03, "light_polarised_for_that_d": "along [111]", "d_pm_per_V": {"d14": 0.02}, "refractive_index": 1.593, "miller_ratio_pm_per_V": 0.006}, "ground_state": {"method": "r²SCAN", "program": "dft", "energy_above_hull_meV_per_atom": 5, "magnetic_order": "none"}, "notes_on_the_results": {"notes": ["The remaining notes are on the crystal's structure and ground state.", "Its volume ends 6% smaller than in the measured structure from which it began, which is beyond the usual error."]}, "run_times": {"this_property": ["r²SCAN DFPT Raman tensors and χ⁽²⁾ with their ground state (72 atoms, 2×2×2 k-mesh, further k-points of its own for the field's response): 62 s on 16 vCPUs (Intel Xeon)."]}}